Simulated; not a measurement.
{"formula": "TlInSe2", "space_group": "I4/mcm", "property": "large polarons", "method": {"name": "r²SCAN+rVV10, by Fröhlich's model and Feynman's solution of it, from the band masses, the Born charges and the vibrations at Γ, with the response to a field in r²SCAN", "program": "dft", "known_error": "In our tests on six simple semiconductors and halides, the electrons' coupling lay within 20% of the value that follows from measurements in five (listed by Devreese, arXiv:cond-mat/0004497) and was half of it in CuCl (whose measured phonon we took from memory), and holes, edges of d or f bands and compounds of Pb, Bi or Po weren't tested."}, "notes": ["Spin–orbit coupling is left out. Where an edge is made of the levels of Tl or In or Se, other than s levels, it can change that carrier's mass severalfold, and the other values change with the mass.", "Masses are in electron masses, at the polar phonons' energy from each band edge, and α is the Fröhlich coupling. The model leaves out short-range forces, which can trap a carrier whatever its α.", "Here k is in the reciprocal vectors of the cell that is given.", "The remaining notes are on the crystal's structure and ground state.", "Without spin–orbit coupling, a narrow gap in r²SCAN+rVV10 of a compound of Sb, Te, Hg or Tl can be too wide as well as too narrow.", "With spin–orbit coupling a gap in r²SCAN+rVV10 is usually too narrow, so it needn't be nearer the real one than the gap without."], "caution": "Some of these results are doubtful; see the notes after them.", "values": {"electron_frohlich_coupling": null, "electron_polaron_binding_meV": null, "electron_polaron_mass_m_e": null, "hole_frohlich_coupling": null, "hole_polaron_binding_meV": null, "hole_polaron_mass_m_e": null, "mean_longitudinal_polar_phonon_meV": null}, "structure": {"cell": {"a": 8.06, "c": 6.858}, "sites": [["Tl", "4a", 0, 0, 0.25], ["In", "4b", 0, 0.5, 0.25], ["Se", "8h", 0.1736, 0.6736, 0]], "relaxed_in": "r²SCAN+rVV10", "starting_structure": "a measured one from the Crystallography Open Database"}, "ground_state": {"method": "r²SCAN+rVV10", "program": "dft", "energy_above_hull_meV_per_atom": 0, "magnetic_order": "none"}, "notes_on_the_results": {"notes": ["A polar vibration is so soft that the coupling depends on small errors in the forces. The lowest polar one lies at 21 cm⁻¹, and its kinetic energy is 57% Tl, 24% Se and 19% In. Adding (2.5 meV)² to the square of each vibration's energy changes the coupling by more than our limit of 8%.", "ε∞ is 8.43 and ε₀ is 29.1, and 1/ε∞ − 1/ε₀, as a mean over directions, is 0.0813. The longitudinal polar modes that screen most lie between 4 and 27 meV. One mean stands for them only roughly. Of all this, only ε∞ counts as a value.", "Electrons, at the zone-boundary point k = (1, 0, 0): the conductivity mass is 0.42, and α uses ⟨√m⟩² = 0.42. Summed over the polar modes, α is 1.92, and with a mean phonon of 12 meV the length √(ħ/2mω) is 27.9 Å. The polaron is bound by 23.1 meV, and its mass is 0.60. None of these numbers for the electrons counts as a value, since they rest on that soft vibration.", "Holes, at the zone-boundary point k = (1, 0, 0): the conductivity mass is 0.46, and α uses ⟨√m⟩² = 0.52. Summed over the polar modes, α is 2.20, and with a mean phonon of 12 meV the length √(ħ/2mω) is 25.3 Å. The polaron is bound by 26.1 meV, and its mass is 0.75. With the band's anisotropy, the coupling is taken to add to the polaron's mass as α = 2.46 would in a round band. By direction and band, the masses run from about 0.33 to 1.7 or more, so one mass stands for them only roughly. None of these numbers for the holes counts as a value, since they rest on that soft vibration.", "With so narrow a calculated gap, ε∞ and a light band's mass can be far off, and the polarons' values with them."]}, "run_times": {"this_property": ["r²SCAN+rVV10 finite-difference Γ-point phonons with their ground state (8 atoms, 5×5×5 k-mesh): 6 s on one H100 GPU.", "r²SCAN+rVV10 finite-difference Γ-point phonons with their ground state (8 atoms, 360 k-points): 3.4 min on 4 vCPUs (AMD EPYC 9R45).", "r²SCAN DFPT permittivity and Born charges with their ground state (8 atoms, 5×5×5 k-mesh, 7×7×7 k-mesh for the density and further k-points of its own for the field's response): 3.6 min on 4 vCPUs (Intel Xeon Platinum 8259CL).", "r²SCAN+rVV10 single point with band energies, 2 runs (8 atoms, 5×5×5 k-mesh): 7 s (bands at 5 k-points) and 14 s (bands at 49 k-points) on 4 vCPUs (AMD EPYC).", "Together these used 29 vCPU-minutes and 6 s of an H100."]}}